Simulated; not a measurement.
{"pair": "Si–In", "atomic_numbers": [14, 49], "series": ["Short-range repulsion between Si and another atom", "Short-range repulsion between In and another atom"], "about": "The energy of two neutral atoms as they're pushed together, over that of the separate atoms in the same method. It sets how an ion scatters and slows in plasma etching, sputtering and implantation. Each value is that of the lowest electronic state found with the nuclei at rest. A real collision can be too fast to stay in that state, and can eject electrons, and in a solid the neighbours change the last few eV.", "method": "All-electron calculations in PySCF, spin-unrestricted, with scalar relativity (spin-free X2C), Gaussian nuclei, density fitting and no spin–orbit coupling. The basis is Dyall's uncontracted all-electron triple-zeta one, to which we added even-tempered diffuse functions, and d and f functions in its gaps. It has no counterpoise correction. Of the functionals, r²SCAN is the main one, and only ωB97M-V has a term for dispersion.", "search": "At each distance r²SCAN searched the spins and the numbers of filled σ, π, δ and φ orbitals, in the like double-zeta basis, with real orbitals and the symmetry C2v. It moved one electron at a time, tried the neighbouring distances' configurations and orbitals, and tried opposite spins on the two atoms. The other methods ranked up to twelve of its configurations within 2 eV of its lowest, in that basis. Its own lowest few and each of theirs were then run in the triple-zeta basis, where each method gives its lowest. They all start from r²SCAN's orbitals, so they can miss a state that it puts higher or lacks, as where Hartree–Fock would part the two spins further, or slide into another of the same symmetry. No solution's stability was tested, so one may be a saddle point, and too high. For each free atom, up to eight within 2 eV were run in every method. A d-block atom was also run from every high-spin filling of its s and d orbitals, and of their hybrids. Under about 100 eV, Hartree–Fock then made a like search of its own for the pair, and gives the lower of its two results. MP2 and CCSD(T) weren't run on that search's states.", "correlated_methods": "CCSD(T) is unrestricted MP2 in the triple-zeta basis, plus the difference between CCSD(T) and MP2 in the double-zeta one, without its highest empty orbitals. For the pair it's the lowest over the configurations that are lowest in r²SCAN, ωB97M-V or MP2. A run with an amplitude over 0.6 has broken down, and isn't counted, for the pair or for an atom. CCSD(T) also needs the same Hartree–Fock determinant in both bases. So under 100 eV it isn't given where a jump in the difference between their MP2 correlation energies suggests otherwise, as at about 0.2% of points. MP2 and CCSD(T) correlate the outer 33 of the 63 electrons, and are given only at distances where a gap still lies between those and the rest. In MP2 tests of four heavy pairs that freeze shallow shells, that raised the repulsion by up to 4% at 20 to 110 eV, and by up to 16% at a few eV.", "formulas": "ZBL, Kr–C and Molière aren't calculations of this pair. They're the general screened Coulomb formulas that simulators of sputtering and implantation use, with the last two on Firsov's screening length, as in SDTrimSP's manual (Mutzke et al., report IPP 2019-02).", "numerical_checks": "A sample of 89 pairs was searched again, about twice as widely. Atoms with open d shells are the hardest to search, and there is one such atom in 39 of those pairs, and two in 14. Of the sample's 1845 distances, the second search was over 0.05 eV lower at 5 (at worst by 0.08 eV, for Mg–La at 2.2 Å, or 4% of its energy of 2.11 eV), and the first at 4 (at worst by 0.12 eV, for Br–Zr at 2 Å, or 7.1% of its energy of -1.67 eV). At 24 test geometries of 12 pairs, a much finer grid, exact integrals on the same density, and dropping fewer nearly dependent functions each moved r²SCAN's repulsion by at most 0.004 eV, and at most 0.7%.", "lab_check": "This sort of pair hasn't been checked against measurements, which we have only for pairs of noble gases. Pairs of noble gases missed our check against 26 curves of 14 pairs, which were fitted to the scattering of fast beams between 1954 and 1974, and mostly come from one review (Leonas, Sov. Phys. Usp. 15, 266 (1973)). At the middles of those curves, from 0.4 to 78 eV, r²SCAN's closest approach is off by a mean 5.4% (the mark was 5%, the signed mean is +3.7% and the worst 13%), CCSD(T)'s by 5.4% and the ZBL formula's by 9.7%. In its changes between pairs, of a mean 0.61 Å, r²SCAN is off by 21% (the mark was a third), with the right sign in 219 of the 222 over 0.1 Å.", "free_atoms_in_r²SCAN": {"Si": {"spin": 2, "highest_filled_level_eV": -4.9}, "In": {"spin": 1, "highest_filled_level_eV": -3.06}}, "energies_eV": [{"distance_Å": 0.25, "r²SCAN": 7420.5, "LDA": 7402.3, "PBE0": 7417.5, "ωB97M-V": 7421.3, "Hartree–Fock": 7432.6, "MP2": 7424.5, "CCSD(T)": 7425.7, "ZBL": 7455.2, "Kr–C": 7335.6, "Molière": 7305.8}, {"distance_Å": 0.3, "r²SCAN": 4933.1, "LDA": 4917.2, "PBE0": 4930.9, "ωB97M-V": 4934.3, "Hartree–Fock": 4944.9, "MP2": 4936.9, "CCSD(T)": 4938.3, "ZBL": 4858.0, "Kr–C": 4814.1, "Molière": 4953.2}, {"distance_Å": 0.35, "r²SCAN": 3434.4, "LDA": 3421.0, "PBE0": 3432.6, "ωB97M-V": 3435.4, "Hartree–Fock": 3445.0, "MP2": 3437.5, "CCSD(T)": 3438.5, "ZBL": 3302.5, "Kr–C": 3289.1, "Molière": 3515.1}, {"distance_Å": 0.4, "r²SCAN": 2419.0, "LDA": 2408.2, "PBE0": 2417.5, "ωB97M-V": 2419.6, "Hartree–Fock": 2426.6, "MP2": 2420.4, "CCSD(T)": 2421.2, "ZBL": 2320.6, "Kr–C": 2317.1, "Molière": 2576.6}, {"distance_Å": 0.45, "r²SCAN": 1739.1, "LDA": 1730.0, "PBE0": 1737.9, "ωB97M-V": 1739.7, "Hartree–Fock": 1744.3, "MP2": 1739.6, "CCSD(T)": 1740.2, "ZBL": 1674.7, "Kr–C": 1672.9, "Molière": 1933.4}, {"distance_Å": 0.5, "r²SCAN": 1281.8, "LDA": 1273.6, "PBE0": 1280.8, "ωB97M-V": 1282.3, "Hartree–Fock": 1287.0, "MP2": 1282.3, "CCSD(T)": 1282.9, "ZBL": 1235.2, "Kr–C": 1232.5, "Molière": 1476.2}, {"distance_Å": 0.6, "r²SCAN": 745.2, "LDA": 738.5, "PBE0": 744.5, "ωB97M-V": 745.7, "Hartree–Fock": 750.6, "MP2": 745.5, "ZBL": 707.5, "Kr–C": 702.8, "Molière": 892.8}, {"distance_Å": 0.7, "r²SCAN": 460.6, "LDA": 455.3, "PBE0": 460.3, "ωB97M-V": 461.3, "Hartree–Fock": 466.1, "MP2": 460.7, "CCSD(T)": 461.6, "ZBL": 427.0, "Kr–C": 421.8, "Molière": 558.4}, {"distance_Å": 0.8, "r²SCAN": 284.3, "LDA": 280.1, "PBE0": 284.2, "ωB97M-V": 284.9, "Hartree–Fock": 289.2, "MP2": 284.2, "CCSD(T)": 285.1, "ZBL": 267.8, "Kr–C": 263.2, "Molière": 357.2}, {"distance_Å": 0.9, "r²SCAN": 174.3, "LDA": 171.2, "PBE0": 174.3, "ωB97M-V": 174.7, "Hartree–Fock": 177.7, "MP2": 174.0, "CCSD(T)": 174.7, "ZBL": 173.1, "Kr–C": 169.2, "Molière": 232.4}, {"distance_Å": 1.0, "r²SCAN": 108.8, "LDA": 106.3, "PBE0": 108.9, "ωB97M-V": 109.2, "Hartree–Fock": 111.7, "MP2": 108.4, "CCSD(T)": 109.0, "ZBL": 114.6, "Kr–C": 111.2, "Molière": 153.1}, {"distance_Å": 1.1, "r²SCAN": 69.64, "LDA": 67.65, "PBE0": 69.88, "ωB97M-V": 70.04, "Hartree–Fock": 72.36, "MP2": 69.26, "CCSD(T)": 69.86, "ZBL": 77.46, "Kr–C": 74.43, "Molière": 101.9}, {"distance_Å": 1.2, "r²SCAN": 45.62, "LDA": 43.92, "PBE0": 45.9, "ωB97M-V": 45.99, "Hartree–Fock": 48.27, "MP2": 45.26, "CCSD(T)": 45.84, "ZBL": 53.31, "Kr–C": 50.48, "Molière": 68.38}, {"distance_Å": 1.3, "r²SCAN": 30.28, "LDA": 28.77, "PBE0": 30.58, "ωB97M-V": 30.64, "Hartree–Fock": 32.92, "MP2": 29.97, "CCSD(T)": 30.54, "ZBL": 37.29, "Kr–C": 34.61, "Molière": 46.22}, {"distance_Å": 1.4, "r²SCAN": 20.12, "LDA": 18.74, "PBE0": 20.41, "ωB97M-V": 20.46, "Hartree–Fock": 22.75, "MP2": 19.87, "CCSD(T)": 20.4, "ZBL": 26.48, "Kr–C": 23.93, "Molière": 31.42}, {"distance_Å": 1.5, "r²SCAN": 13.17, "LDA": 11.91, "PBE0": 13.45, "ωB97M-V": 13.51, "Hartree–Fock": 15.77, "MP2": 13.12, "CCSD(T)": 13.48, "ZBL": 19.06, "Kr–C": 16.66, "Molière": 21.47}, {"distance_Å": 1.6, "r²SCAN": 8.339, "LDA": 7.177, "PBE0": 8.604, "ωB97M-V": 8.686, "Hartree–Fock": 10.86, "MP2": 8.144, "CCSD(T)": 8.649, "ZBL": 13.89, "Kr–C": 11.67, "Molière": 14.74}, {"distance_Å": 1.8, "r²SCAN": 2.62, "LDA": 1.635, "PBE0": 2.853, "ωB97M-V": 2.982, "Hartree–Fock": 4.872, "MP2": 2.492, "CCSD(T)": 2.908, "ZBL": 7.636, "Kr–C": 5.801, "Molière": 7.023}, {"distance_Å": 2.0, "r²SCAN": -0.124, "LDA": -0.881, "PBE0": 0.024, "ωB97M-V": 0.223, "Hartree–Fock": 1.329, "MP2": -0.084, "CCSD(T)": 0.206, "ZBL": 4.364, "Kr–C": 2.925, "Molière": 3.388}, {"distance_Å": 2.2, "r²SCAN": -1.682, "LDA": -2.208, "PBE0": -1.551, "ωB97M-V": -1.326, "Hartree–Fock": -0.396, "MP2": -1.547, "CCSD(T)": -1.359, "ZBL": 2.575, "Kr–C": 1.491, "Molière": 1.651}], "closest_approach": {"about": "The turning point of a head-on collision with that energy in the centre-of-mass frame, by interpolating each method's energies.", "values": [{"energy_eV": 1, "distance_Å": {"r²SCAN": 1.903, "LDA": 1.838, "PBE0": 1.916, "ωB97M-V": 1.931, "Hartree–Fock": 2.026, "MP2": 1.9, "CCSD(T)": 1.928, "ZBL": 2.584, "Kr–C": 2.32, "Molière": 2.341}, "formulas'_errors_in_%_of_r²SCAN's_distance": {"ZBL": 35.8, "Kr–C": 21.9, "Molière": 23.0}, "of_the_methods_but_Hartree–Fock": {"spread_in_%_of_r²SCAN's_distance": 4.8, "against_ZBL": "all stop the atoms closer together"}}, {"energy_eV": 3, "distance_Å": {"r²SCAN": 1.781, "LDA": 1.734, "PBE0": 1.793, "ωB97M-V": 1.799, "Hartree–Fock": 1.892, "MP2": 1.774, "CCSD(T)": 1.795, "ZBL": 2.141, "Kr–C": 1.993, "Molière": 2.034}, "formulas'_errors_in_%_of_r²SCAN's_distance": {"ZBL": 20.2, "Kr–C": 11.9, "Molière": 14.2}, "of_the_methods_but_Hartree–Fock": {"spread_in_%_of_r²SCAN's_distance": 3.7, "against_ZBL": "all stop the atoms closer together"}}, {"energy_eV": 10, "distance_Å": {"r²SCAN": 1.561, "LDA": 1.536, "PBE0": 1.567, "ωB97M-V": 1.569, "Hartree–Fock": 1.622, "MP2": 1.558, "CCSD(T)": 1.568, "ZBL": 1.708, "Kr–C": 1.644, "Molière": 1.704}, "formulas'_errors_in_%_of_r²SCAN's_distance": {"ZBL": 9.4, "Kr–C": 5.3, "Molière": 9.1}, "of_the_methods_but_Hartree–Fock": {"spread_in_%_of_r²SCAN's_distance": 2.1, "against_ZBL": "all stop the atoms closer together"}}, {"energy_eV": 30, "distance_Å": {"r²SCAN": 1.302, "LDA": 1.29, "PBE0": 1.305, "ωB97M-V": 1.305, "Hartree–Fock": 1.325, "MP2": 1.3, "CCSD(T)": 1.304, "ZBL": 1.363, "Kr–C": 1.338, "Molière": 1.412}, "formulas'_errors_in_%_of_r²SCAN's_distance": {"ZBL": 4.7, "Kr–C": 2.8, "Molière": 8.4}, "of_the_methods_but_Hartree–Fock": {"spread_in_%_of_r²SCAN's_distance": 1.2, "against_ZBL": "all stop the atoms closer together"}}, {"energy_eV": 100, "distance_Å": {"r²SCAN": 1.018, "LDA": 1.013, "PBE0": 1.019, "ωB97M-V": 1.019, "Hartree–Fock": 1.025, "MP2": 1.018, "CCSD(T)": 1.019, "ZBL": 1.034, "Kr–C": 1.026, "Molière": 1.105}, "formulas'_errors_in_%_of_r²SCAN's_distance": {"ZBL": 1.5, "Kr–C": 0.7, "Molière": 8.5}, "of_the_methods_but_Hartree–Fock": {"spread_in_%_of_r²SCAN's_distance": 0.6, "against_ZBL": "all stop the atoms closer together"}}, {"energy_eV": 300, "distance_Å": {"r²SCAN": 0.789, "LDA": 0.786, "PBE0": 0.789, "ωB97M-V": 0.789, "Hartree–Fock": 0.792, "MP2": 0.789, "CCSD(T)": 0.789, "ZBL": 0.775, "Kr–C": 0.772, "Molière": 0.84}, "formulas'_errors_in_%_of_r²SCAN's_distance": {"ZBL": -1.8, "Kr–C": -2.2, "Molière": 6.5}, "of_the_methods_but_Hartree–Fock": {"spread_in_%_of_r²SCAN's_distance": 0.4, "against_ZBL": "all stop the atoms farther apart"}}, {"energy_eV": 1000, "distance_Å": {"r²SCAN": 0.544, "LDA": 0.543, "PBE0": 0.544, "ωB97M-V": 0.544, "Hartree–Fock": 0.545, "MP2": 0.544, "CCSD(T)": 0.544, "ZBL": 0.537, "Kr–C": 0.536, "Molière": 0.577}, "formulas'_errors_in_%_of_r²SCAN's_distance": {"ZBL": -1.4, "Kr–C": -1.5, "Molière": 6.0}, "of_the_methods_but_Hartree–Fock": {"spread_in_%_of_r²SCAN's_distance": 0.3, "against_ZBL": "all stop the atoms farther apart"}}, {"energy_eV": 3000, "distance_Å": {"r²SCAN": 0.369, "LDA": 0.3685, "PBE0": 0.369, "ωB97M-V": 0.3691, "Hartree–Fock": 0.3695, "MP2": 0.3692, "CCSD(T)": 0.3692, "ZBL": 0.3632, "Kr–C": 0.3628, "Molière": 0.375}, "formulas'_errors_in_%_of_r²SCAN's_distance": {"ZBL": -1.6, "Kr–C": -1.7, "Molière": 1.6}, "of_the_methods_but_Hartree–Fock": {"spread_in_%_of_r²SCAN's_distance": 0.2, "against_ZBL": "all stop the atoms farther apart"}}]}, "momentum_transfer_cross_section": {"about": "The classical scattering integral of 1 − cos θ over the impact area, at that energy in the centre-of-mass frame, by our own quadrature. A calculated curve counts only where it's positive, so the pair's attraction is left out. The nuclear stopping is the energy that the moving atom loses to one at rest, integrated over the impact area, and so is that area times half its loss in a head-on collision. It's for the elements' mean masses, and leaves out electronic stopping.", "values": [{"energy_eV": 100, "area_Å²": {"r²SCAN": 3.82, "LDA": 3.78, "PBE0": 3.83, "ωB97M-V": 3.83, "Hartree–Fock": 3.88, "MP2": 3.81, "CCSD(T)": 3.82, "ZBL": 3.98, "Kr–C": 3.91, "Molière": 4.47}, "formulas'_errors_in_%_of_r²SCAN's_area": {"ZBL": 4.3, "Kr–C": 2.4, "Molière": 17.0}, "nuclear_stopping": {"Si on In": {"energy_in_the_laboratory_eV": 124, "eV_Å²": {"r²SCAN": 150.0, "ZBL": 157.0}}, "In on Si": {"energy_in_the_laboratory_eV": 509, "eV_Å²": {"r²SCAN": 614.0, "ZBL": 640.0}}}}, {"energy_eV": 300, "area_Å²": {"r²SCAN": 2.34, "LDA": 2.32, "PBE0": 2.34, "ωB97M-V": 2.34, "Hartree–Fock": 2.36, "MP2": 2.34, "CCSD(T)": 2.34, "ZBL": 2.31, "Kr–C": 2.29, "Molière": 2.7}, "formulas'_errors_in_%_of_r²SCAN's_area": {"ZBL": -1.3, "Kr–C": -2.2, "Molière": 15.3}, "nuclear_stopping": {"Si on In": {"energy_in_the_laboratory_eV": 373, "eV_Å²": {"r²SCAN": 276.0, "ZBL": 272.0}}, "In on Si": {"energy_in_the_laboratory_eV": 1526, "eV_Å²": {"r²SCAN": 1130.0, "ZBL": 1110.0}}}}, {"energy_eV": 1000, "area_Å²": {"r²SCAN": 1.21, "LDA": 1.2, "PBE0": 1.21, "ωB97M-V": 1.21, "Hartree–Fock": 1.21, "MP2": 1.21, "CCSD(T)": 1.21, "ZBL": 1.16, "Kr–C": 1.15, "Molière": 1.36}, "formulas'_errors_in_%_of_r²SCAN's_area": {"ZBL": -4.0, "Kr–C": -4.4, "Molière": 12.7}, "nuclear_stopping": {"Si on In": {"energy_in_the_laboratory_eV": 1245, "eV_Å²": {"r²SCAN": 474.0, "ZBL": 455.0}}, "In on Si": {"energy_in_the_laboratory_eV": 5088, "eV_Å²": {"r²SCAN": 1940.0, "ZBL": 1860.0}}}}, {"energy_eV": 3000, "area_Å²": {"r²SCAN": 0.576, "LDA": 0.573, "PBE0": 0.575, "ωB97M-V": 0.576, "Hartree–Fock": 0.577, "MP2": 0.576, "CCSD(T)": 0.576, "ZBL": 0.557, "Kr–C": 0.557, "Molière": 0.622}, "formulas'_errors_in_%_of_r²SCAN's_area": {"ZBL": -3.1, "Kr–C": -3.2, "Molière": 8.1}, "nuclear_stopping": {"Si on In": {"energy_in_the_laboratory_eV": 3734, "eV_Å²": {"r²SCAN": 679.0, "ZBL": 657.0}}, "In on Si": {"energy_in_the_laboratory_eV": 15265, "eV_Å²": {"r²SCAN": 2770.0, "ZBL": 2690.0}}}}]}, "electronic_states": {"about": "In r²SCAN. The screening is the energy as a share of the bare nuclei's repulsion. The spin is the excess of electrons with one spin over those with the other, or 2S. Where S² is well over S(S + 1), the determinant mixes several spin states, and its spin needn't be the true ground state's. Other methods' spins are given where their lowest configuration's differs. A dipole is positive if the second atom's end is. The next configuration's energy is over the lowest's, and is given only where one that was run lies within 1 eV. It has to differ in its numbers of σ, π, δ or φ electrons, or of doubly filled orbitals.", "values": [{"distance_Å": 0.25, "screening": 0.188, "electrons": "24 σ, 28 π, 11 δ", "spin": 1, "S²": 0.75, "highest_filled_level_eV": -5.83, "dipole_D": -1.88, "starts_tried": 12}, {"distance_Å": 0.3, "screening": 0.15, "electrons": "25 σ, 28 π, 10 δ", "spin": 3, "S²": 3.76, "highest_filled_level_eV": -6.67, "dipole_D": -0.96, "spin_in_other_methods": {"Hartree–Fock": 1}, "next_configuration_eV": 0.81, "starts_tried": 14}, {"distance_Å": 0.35, "screening": 0.122, "electrons": "26 σ, 28 π, 9 δ", "spin": 1, "S²": 0.75, "highest_filled_level_eV": -4.55, "dipole_D": -1.11, "starts_tried": 9}, {"distance_Å": 0.4, "screening": 0.098, "electrons": "26 σ, 28 π, 9 δ", "spin": 1, "S²": 0.75, "highest_filled_level_eV": -1.31, "dipole_D": -1.08, "starts_tried": 8}, {"distance_Å": 0.45, "screening": 0.0792, "electrons": "27 σ, 28 π, 8 δ", "spin": 1, "S²": 0.75, "highest_filled_level_eV": -1.44, "dipole_D": 1.49, "next_configuration_eV": 0.36, "starts_tried": 8}, {"distance_Å": 0.5, "screening": 0.0649, "electrons": "27 σ, 28 π, 8 δ", "spin": 1, "S²": 0.75, "highest_filled_level_eV": -1.42, "dipole_D": 1.51, "next_configuration_eV": 0.54, "starts_tried": 8}, {"distance_Å": 0.6, "screening": 0.0453, "electrons": "27 σ, 28 π, 8 δ", "spin": 1, "S²": 0.75, "highest_filled_level_eV": -1.87, "dipole_D": 3.08, "next_configuration_eV": 0.71, "starts_tried": 6}, {"distance_Å": 0.7, "screening": 0.0326, "electrons": "27 σ, 28 π, 8 δ", "spin": 1, "S²": 0.76, "highest_filled_level_eV": -5.08, "dipole_D": 1.06, "starts_tried": 7}, {"distance_Å": 0.8, "screening": 0.023, "electrons": "27 σ, 28 π, 8 δ", "spin": 1, "S²": 0.76, "highest_filled_level_eV": -7.02, "dipole_D": 1.58, "starts_tried": 7}, {"distance_Å": 0.9, "screening": 0.0159, "electrons": "27 σ, 28 π, 8 δ", "spin": 1, "S²": 0.76, "highest_filled_level_eV": -6.39, "dipole_D": 1.03, "next_configuration_eV": 0.25, "starts_tried": 6}, {"distance_Å": 1.0, "screening": 0.011, "electrons": "28 σ, 27 π, 8 δ", "spin": 1, "S²": 0.76, "highest_filled_level_eV": -6.29, "dipole_D": -0.12, "next_configuration_eV": 0.33, "starts_tried": 6}, {"distance_Å": 1.1, "screening": 0.00775, "electrons": "28 σ, 27 π, 8 δ", "spin": 1, "S²": 0.76, "highest_filled_level_eV": -6.03, "dipole_D": 0.05, "next_configuration_eV": 0.7, "starts_tried": 6}, {"distance_Å": 1.2, "screening": 0.00554, "electrons": "28 σ, 27 π, 8 δ", "spin": 1, "S²": 0.76, "highest_filled_level_eV": -5.85, "dipole_D": 0.23, "next_configuration_eV": 0.97, "starts_tried": 6}, {"distance_Å": 1.3, "screening": 0.00399, "electrons": "28 σ, 27 π, 8 δ", "spin": 1, "S²": 0.76, "highest_filled_level_eV": -5.68, "dipole_D": 0.42, "starts_tried": 9}, {"distance_Å": 1.4, "screening": 0.00285, "electrons": "28 σ, 27 π, 8 δ", "spin": 1, "S²": 0.76, "highest_filled_level_eV": -5.53, "dipole_D": 0.63, "starts_tried": 9}, {"distance_Å": 1.5, "screening": 0.002, "electrons": "28 σ, 27 π, 8 δ", "spin": 1, "S²": 0.76, "highest_filled_level_eV": -5.37, "dipole_D": 0.84, "starts_tried": 10}, {"distance_Å": 1.6, "screening": 0.00135, "electrons": "28 σ, 27 π, 8 δ", "spin": 1, "S²": 0.76, "highest_filled_level_eV": -5.21, "dipole_D": 1.06, "starts_tried": 11}, {"distance_Å": 1.8, "screening": 0.000477, "electrons": "28 σ, 27 π, 8 δ", "spin": 1, "S²": 0.76, "highest_filled_level_eV": -4.89, "dipole_D": 1.46, "spin_in_other_methods": {"Hartree–Fock": 3}, "next_configuration_eV": 0.58, "starts_tried": 14}, {"distance_Å": 2.0, "screening": -2.51e-05, "electrons": "29 σ, 26 π, 8 δ", "spin": 3, "S²": 3.75, "highest_filled_level_eV": -4.58, "dipole_D": 0.78, "spin_in_other_methods": {"LDA": 1, "MP2": 1}, "next_configuration_eV": 0.09, "starts_tried": 16}, {"distance_Å": 2.2, "screening": -0.000374, "electrons": "29 σ, 26 π, 8 δ", "spin": 3, "S²": 3.75, "highest_filled_level_eV": -4.77, "dipole_D": 1.04, "next_configuration_eV": 0.59, "starts_tried": 16}]}, "convergence_with_the_basis": [{"distance_Å": 0.35, "r²SCAN_eV": {"double_zeta": 3470.1, "triple_zeta": 3434.4, "quadruple_zeta": 3430.5}, "triple_over_quadruple_in_%": 0.1}, {"distance_Å": 0.8, "r²SCAN_eV": {"double_zeta": 287.4, "triple_zeta": 284.3, "quadruple_zeta": 284.0}, "triple_over_quadruple_in_%": 0.1}, {"distance_Å": 1.3, "r²SCAN_eV": {"double_zeta": 30.84, "triple_zeta": 30.28, "quadruple_zeta": 30.19}, "triple_over_quadruple_in_%": 0.3}, {"distance_Å": 1.8, "r²SCAN_eV": {"double_zeta": 2.769, "triple_zeta": 2.62, "quadruple_zeta": 2.591}, "triple_over_quadruple_in_%": 1.1}], "against_VASP": {"about": "How close VASP's PAW files can come. These are other runs than those above: r²SCAN without spin and with Fermi smearing of 0.3 eV, for the pair and its atoms, so that both codes treat spin and occupations alike. The values are free energies. VASP had its PBE-made files, a cubic box of 11 Å and the stated cutoff. Its error is against PySCF with all electrons, and includes those of its frozen cores, its overlapping spheres, its cutoff and its box, and that of PySCF's basis. The box's reached 3.5% in tests with Cs, at 3 eV. VASP's error is given as a percentage only where the all-electron repulsion is over 3 eV. A null is a run that didn't converge or finish, as VASP's may not where its spheres overlap far.", "values": [{"distance_Å": 0.9, "all_electrons_eV": 174.1, "VASP_eV": {"Si and In at 400 eV": 82.31, "Si and In_d at 400 eV": 96.89, "Si_sv_GW and In_sv_GW at 900 eV": 198.9}, "error_in_%": {"Si and In at 400 eV": -52.7, "Si and In_d at 400 eV": -44.4, "Si_sv_GW and In_sv_GW at 900 eV": 14.2}}, {"distance_Å": 1.0, "all_electrons_eV": 108.6, "VASP_eV": {"Si and In at 400 eV": 63.18, "Si and In_d at 400 eV": 71.54, "Si_sv_GW and In_sv_GW at 900 eV": 118.1}, "error_in_%": {"Si and In at 400 eV": -41.8, "Si and In_d at 400 eV": -34.1, "Si_sv_GW and In_sv_GW at 900 eV": 8.8}}, {"distance_Å": 1.1, "all_electrons_eV": 69.5, "VASP_eV": {"Si and In at 400 eV": 48.22, "Si and In_d at 400 eV": 53.46, "Si_sv_GW and In_sv_GW at 900 eV": 73.13}, "error_in_%": {"Si and In at 400 eV": -30.6, "Si and In_d at 400 eV": -23.1, "Si_sv_GW and In_sv_GW at 900 eV": 5.2}}, {"distance_Å": 1.2, "all_electrons_eV": 45.48, "VASP_eV": {"Si and In at 400 eV": 36.43, "Si and In_d at 400 eV": 39.72, "Si_sv_GW and In_sv_GW at 900 eV": 46.87}, "error_in_%": {"Si and In at 400 eV": -19.9, "Si and In_d at 400 eV": -12.7, "Si_sv_GW and In_sv_GW at 900 eV": 3.1}}, {"distance_Å": 1.3, "all_electrons_eV": 30.15, "VASP_eV": {"Si and In at 400 eV": 27.04, "Si and In_d at 400 eV": 28.76, "Si_sv_GW and In_sv_GW at 900 eV": 30.72}, "error_in_%": {"Si and In at 400 eV": -10.3, "Si and In_d at 400 eV": -4.6, "Si_sv_GW and In_sv_GW at 900 eV": 1.9}}, {"distance_Å": 1.4, "all_electrons_eV": 19.99, "VASP_eV": {"Si and In at 400 eV": 19.47, "Si and In_d at 400 eV": 20.0, "Si_sv_GW and In_sv_GW at 900 eV": 20.25}, "error_in_%": {"Si and In at 400 eV": -2.6, "Si and In_d at 400 eV": 0.1, "Si_sv_GW and In_sv_GW at 900 eV": 1.3}}, {"distance_Å": 1.5, "all_electrons_eV": 13.06, "VASP_eV": {"Si and In at 400 eV": 13.44, "Si and In_d at 400 eV": 13.29, "Si_sv_GW and In_sv_GW at 900 eV": 13.16}, "error_in_%": {"Si and In at 400 eV": 2.9, "Si and In_d at 400 eV": 1.8, "Si_sv_GW and In_sv_GW at 900 eV": 0.8}}, {"distance_Å": 1.6, "all_electrons_eV": 8.232, "VASP_eV": {"Si and In at 400 eV": 8.798, "Si and In_d at 400 eV": 8.37, "Si_sv_GW and In_sv_GW at 900 eV": 8.261}, "error_in_%": {"Si and In at 400 eV": 6.9, "Si and In_d at 400 eV": 1.7, "Si_sv_GW and In_sv_GW at 900 eV": 0.4}}, {"distance_Å": 1.8, "all_electrons_eV": 2.51, "VASP_eV": {"Si and In at 400 eV": 2.911, "Si and In_d at 400 eV": 2.496, "Si_sv_GW and In_sv_GW at 900 eV": 2.496}}, {"distance_Å": 2.0, "all_electrons_eV": -0.224, "VASP_eV": {"Si and In at 400 eV": 0.015, "Si and In_d at 400 eV": -0.252, "Si_sv_GW and In_sv_GW at 900 eV": -0.239}}, {"distance_Å": 2.2, "all_electrons_eV": -1.463, "VASP_eV": {"Si and In at 400 eV": -1.334, "Si and In_d at 400 eV": -1.484, "Si_sv_GW and In_sv_GW at 900 eV": -1.476}}]}, "run_times": ["a free atom's levels in PySCF, in r²SCAN and then Hartree–Fock, to choose its frozen core, 2 runs (1 atoms): 2 to 3 s each on 16 vCPUs (AMD EPYC).", "all-electron runs of a free atom in PySCF: a search of its configurations in r²SCAN, and then LDA, PBE0, ωB97M-V, Hartree–Fock, MP2 and CCSD(T), 2 runs (1 atoms): 12 to 30 s each on 16 vCPUs (AMD EPYC, Intel Xeon).", "all-electron runs of the pair at each distance in PySCF: a search of its configurations in r²SCAN, and then LDA, PBE0, ωB97M-V, Hartree–Fock, MP2 and CCSD(T) (2 atoms): 1,918 s on 32 vCPUs (AMD EPYC).", "a search of the pair's configurations, in all-electron Hartree–Fock in PySCF (2 atoms): 593 s on 16 vCPUs (AMD EPYC).", "all-electron r²SCAN single points without spin in PySCF, of the pair and its atoms (2 atoms): 68 s on 16 vCPUs (AMD EPYC)."]}